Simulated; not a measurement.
{"formula": "HgP2", "space_group": "Pna2_1", "property": "Pockels effect", "method": {"name": "r²SCAN perturbation theory for χ⁽²⁾, the Raman tensors, the Born charges and the vibrations at Γ, in a clamped cell at 0 K and at low optical frequency", "program": "The DFT code, with our own scripts for combining those by Veithen, Gonze and Ghosez's formula", "known_error": "In our tests on three crystals whose gaps in r²SCAN are under 1.5 eV, CdSe's r was 0.9 times the measured one, GaAs's 1.4 times, and CuCl's had the wrong sign."}, "notes": ["r is in Voigt's notation, with x, y and z along a, b and c. Symmetry gives the entries that aren't listed, and all change sign in the inverted crystal.", "Each largest value is over all polarisations of the light and directions of the field. The field's sense, which isn't given, is the one that makes r positive, and its parts' signs follow that.", "A field E changes the refractive index n by −n³rE/2.", "The tests that give the known error had no compound of Hg.", "The values leave out spin–orbit coupling.", "The remaining notes are on the crystal's structure and ground state.", "The gap in r²SCAN is typically 20 to 30% too narrow, by our tests."], "values": {"largest_r_pm_per_V": 1.44, "largest_n3r_pm_per_V": 58.2, "largest_n3r_over_the_permittivity_along_the_field_pm_per_V": 4.09, "of_the_largest_r": {"light_polarised": "along b", "field": "along c", "electrons_part_pm_per_V": -0.14, "ions_part_pm_per_V": 1.58, "clamped_permittivity_along_the_field": 14.2, "vibrations_that_give_most": [{"frequency_cm-1": 104, "part_pm_per_V": 1.35, "kinetic_energy": "80% on P and 20% on Hg"}]}, "r_pm_per_V": {"r23": -1.44, "r51": -1.12, "r13": -1.08, "r33": 0.98, "r42": -0.46}, "electrons_parts_pm_per_V": {"r23": 0.14, "r51": -0.92, "r13": -0.9, "r33": 1.22, "r42": 0.14}, "ions_parts_pm_per_V": {"r23": -1.58, "r51": -0.21, "r13": -0.18, "r33": -0.24, "r42": -0.6}, "refractive_indices_for_light_polarised": {"along a": 3.422, "along b": 3.429, "along c": 3.39}}, "structure": {"cell": {"a": 9.863, "b": 5.447, "c": 5.154}, "sites": [["Hg", "4a", 0.1582, 0.1092, 0], ["P", "4a", 0.0082, 0.7289, 0.1547], ["P", "4a", 0.1195, 0.437, 0.3492]], "relaxed_in": "r²SCAN", "starting_structure": "a calculated one from the Open Quantum Materials Database"}, "ground_state": {"method": "r²SCAN", "program": "dft", "energy_above_hull_meV_per_atom": 0, "magnetic_order": "none"}, "notes_on_the_results": {"notes": ["The electrons' response keeps r²SCAN's own gap, which is about 1.5 eV on its k-mesh, though a mesh can miss the band edges. The cell is clamped, as above its acoustic resonances, so the part that a piezoelectric strain adds is left out.", "The product n³r is largest for about the same light and field as r.", "The ratio of n³r to the clamped permittivity along the field is largest for about the same light and field as r."]}, "run_times": {"this_property": ["r²SCAN DFPT Raman tensors and χ⁽²⁾ with their ground state (12 atoms, 75 k-points, 360-point k-mesh for the density and further k-points of its own for the field's response): 6.0 min on 16 vCPUs (AMD EPYC).", "r²SCAN DFPT Γ-point phonons, permittivity and Born charges with their ground state (12 atoms, 72 k-points, 196-point k-mesh for the density and further k-points of its own for the field's response): 87 s on 16 vCPUs (AMD EPYC).", "Together these used 2.0 vCPU-hours."]}}